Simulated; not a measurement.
{"formula": "TlAl(SO4)2", "space_group": "P-3m1", "property": "surface energy and band edges", "of": {"face": "(2 0 -2 1)", "terminations": ["O (out of 3 O), with TlS (out of TlS2) at 1.43 Å, O at 1.85 Å, 3 O at 2.04 Å, Al at 2.44 Å, 2 O (out of 3 O) at 2.87 Å and O at 3.03 Å beneath it as cut", "O (out of 3 O), with S (out of TlS2) at 1.47 Å, O at 1.85 Å, 3 O at 2.04 Å, Al at 2.44 Å, 2 O (out of 3 O) at 2.87 Å and O at 3.03 Å beneath it as cut"]}, "method": {"name": "r²SCAN on a slab", "program": "dft"}, "notes": ["The cut isn't flat, but goes round some atoms.", "The cut breaks 12.1 Tl–O (3.03 to 3.25 Å) and 4.8 Al–O (1.87 Å) bonds per nm², for the two new faces together.", "The slab's two sides differ, so its energy and stress are their means, and any pair of numbers is in the order of the terminations.", "The slab is bare and stoichiometric. A learned potential (PET-OMat) chose its cut.", "The values leave out spin–orbit coupling.", "The remaining notes are on the crystal's structure and ground state.", "The gap in r²SCAN is typically 20 to 30% too narrow, by our tests.", "With spin–orbit coupling a gap in r²SCAN is usually too narrow, so it needn't be nearer the real one than the gap without."], "caution": "Some of these results are doubtful; see the notes after them.", "structure": {"cell": {"a": 4.992, "c": 8.017}, "sites": [["Tl", "1a", 0, 0, 0], ["Al", "1b", 0, 0, 0.5], ["S", "2d", "1/3", "2/3", 0.2977], ["O", "2d", "1/3", "2/3", 0.1168], ["O", "6i", 0.1727, 0.8273, 0.3596]], "relaxed_in": "r²SCAN", "starting_structure": "a calculated one from the Materials Cloud three-dimensional crystals database, as copied in the data set Massive Atomic Diversity", "slab": {"atoms": 96, "thickness_A": 16.7, "surface_cell": {"a": 4.99, "b": 16.79, "gamma": 81.5}}}, "values": {"mean_surface_energy_J_per_m2": null, "ionisation_energy_eV": null, "electron_affinity_eV": null}, "ground_state": {"method": "r²SCAN", "program": "dft", "energy_above_hull_meV_per_atom": 36, "magnetic_order": "none"}, "notes_on_the_results": {"notes": ["As cut, the slab has an electric field inside, from a polar cut or from charge that passes between its sides, and it wasn't relaxed. Another termination of this face needn't have one. Such a field tilts a slab's levels, and makes its energy depend on its thickness. So its figures are unreliable, and none is given as a value.", "The remaining notes are on the crystal's structure and ground state.", "The crystal lies 36 meV per atom above another structure of this formula, one built by analogy with a form of RbAlS₂O₈, in space group P-3."], "on_the_method": {"known_error": "None applies, since it gives no value."}}, "run_times": {"this_property": ["The learned potential PET-OMat, first guess at the structure, which DFT may not use (12 atoms): 8 s on 4 vCPUs (Intel Xeon).", "The learned potential PET-OMat, screening and relaxations of candidate slabs, 4 runs (at most 128 atoms): from 5.4 min (1 face) to 24 min (13 faces) on 16 vCPUs (AMD EPYC), summing to 47 min.", "r²SCAN relaxation in a fixed cell, 4 runs (cell with vacuum): from 33 s (48 atoms, 8 k-points, 6 steps) to 2.5 min (72 atoms, 8 k-points, 10 steps) on 16 vCPUs, summing to 5.3 min.", "r²SCAN single point, 12 runs: from 13 s (72 atoms, 3 k-points, cell with vacuum) to 3.6 min (96 atoms, 44 k-points, cell with vacuum) on 16 vCPUs (AMD EPYC), summing to 14 min.", "r²SCAN single point, 3 runs (12 atoms): from 6 s (90 k-points) to 10 s (140 k-points) on 4 vCPUs (AMD EPYC), summing to 23 s.", "r²SCAN single point with band energies, 2 runs (10 k-points, cell with vacuum): 47 s (72 atoms, bands at 18 k-points) and 86 s (108 atoms, bands at 13 k-points) on 16 vCPUs (AMD EPYC).", "r²SCAN single point with band energies, 2 runs (12 atoms, bands at 1 k-point): 4 s (36 k-points) and 4 s (75 k-points) on 4 vCPUs (AMD EPYC).", "HSE06 single point with band energies (12 atoms, 36 k-points, bands at 3 k-points): 14 s on 16 vCPUs (Intel Xeon).", "HSE06 single point, 2 runs (cell with vacuum): 59 s (72 atoms, 3 k-points) and 65 s (48 atoms, 6 k-points) on 16 vCPUs (AMD EPYC).", "Together these used 19 vCPU-hours.", "These runs were for 4 cuts of its faces together."]}}